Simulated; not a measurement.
{"formula": "Ta2Ni21B6", "space_group": "Fm-3m", "property": "dilute substitutional solute", "of": {"solute": "Cu"}, "method": {"name": "r²SCAN supercell, relaxed in a fixed cell and corrected for its strain", "program": "dft", "known_error": "In pure non-magnetic metals, plain r²SCAN missed 22 measured heats of solution by 0.13 eV on average and up to 0.5, 32 changes of volume by 0.6 Å³ and up to 3.8, with transition metals' the worst, and 18 bindings with a vacancy by 0.07 eV and up to 0.2, and all three heats at saturation were 0.3 to 0.7 eV too high; no compound was checked."}, "notes": ["One atom of Cu took the place of one of Ni or Ta or B in a supercell of 116 atoms that repeats every 10.4 Å, and the atoms were relaxed in the fixed cell. Each of five unlike sites was calculated.", "An element's sites are numbered in the order in which the structure lists them.", "The values leave out spin–orbit coupling."], "structure": {"cell": {"a": 10.424}, "sites": [["Ta", "8c", 0.25, 0.25, 0.25], ["Ni", "4a", 0, 0, 0], ["Ni", "32f", 0.3841, 0.3841, 0.3841], ["Ni", "48h", 0, 0.1703, 0.1703], ["B", "24e", 0.2679, 0, 0]], "relaxed_in": "r²SCAN", "starting_structure": "a calculated one from the Materials Project"}, "values": {"replaces": "Ni", "site": ["Ni", "4a", 0, 0, 0], "heat_of_solution_from_its_element_eV": -0.02, "chemical_potential_of_the_replaced_atom_for_that_heat_from_its_element_eV": -0.09, "heat_of_solution_at_saturation_eV": -0.02, "change_of_volume_Å3_per_solute_atom": 1.0}, "ground_state": {"method": "r²SCAN", "program": "dft", "energy_above_hull_meV_per_atom": 0, "magnetic_order": "none"}, "notes_on_the_results": {"notes": ["Its heat of solution on Ni1 is −0.02 eV, counted from fcc Cu (space group Fm-3m). That is for the growth of the host that favours the solute most, with a chemical potential, counted from the element at 0 K, of −0.09 eV for Ni, in equilibrium with solid Ni₃B from the Materials Project and solid Ta₃Ni₂₀B₆ from the Materials Project. The heat would be 0.21 eV on Ta, 0.27 eV on Ni3, 0.72 eV on Ni2 and 2.20 eV on B, in the growth that favours each. So those differences needn't be site preferences. The Cu prefers the site of Ni1 to that of Ta by 0.37 eV where the host is grown poorest in Ni or B, and the site of Ni1 to that of Ta by 0.14 eV where it is poorest in Ta. None of the compounds of Cu that were calculated would form first in that growth, so the heat at saturation is the same. With little or no cost even then, it may dissolve far beyond the dilute limit, or form a compound that isn't listed.", "With the Cu on Ni1, relaxing moves the nearest atoms: 12 Ni by 0.01 Å outwards; 6 B by 0.01 Å outwards. The Cu stays on the site, and as nearest neighbours has 12 Ni at 2.52 Å and 6 B at 2.80 Å. By the cell's stress and the host's bulk modulus, each atom of Cu would swell the crystal by 1.0 Å³, or 10% of a mean atom's volume. The Cu has next to no moment.", "On Ta the Cu would change the volume by −3.0 Å³, and has 16 Ni at 2.39 to 2.87 Å. On Ni3 it would change the volume by +1.0 Å³, and has 2 B at 2.10 Å and 5 Ni at 2.36 to 2.51 Å. On Ni2 it would change the volume by +1.3 Å³, and has 3 B at 2.16 Å, 9 Ni at 2.41 to 2.59 Å and 1 Ta at 2.52 Å. On B it would change the volume by +10.0 Å³, and has 8 Ni at 2.21 to 2.26 Å.", "No site between the atoms was calculated. Each cell was relaxed again after the Cu had been pushed 0.3 Å off its place, so that no symmetry could hold it. That gained no more than 0.02 eV. A lower form may still have been missed. Zero-point motion and the entropy of vibrations are left out."]}, "run_times": {"this_property": ["Choice of a supercell, 2 runs: 1 to 2 s each on 16 vCPUs (AMD EPYC).", "r²SCAN single point, 13 runs: from 10 s (29 atoms, 8×8×8 k-mesh) to 15 min (116 atoms, 128 k-points) on 16 vCPUs, summing to 47 min.", "r²SCAN relaxation in a fixed cell, 15 runs (116 atoms, 3×3×3 k-mesh): from 24 s (4 steps) to 12 min (5 steps) on 16 vCPUs, summing to 53 min.", "Together these used 27 vCPU-hours.", "Its runs, timed or not, include those on the perfect crystal, but not any shared ones behind its elements' energies and its competing phases."]}}